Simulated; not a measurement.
{"formula": "La6CTe5", "space_group": "C2/m", "property": "relaxed structure and formation energy", "method": {"name": "r²SCAN+rVV10", "program": "dft"}, "notes": ["A learned potential took the relaxation's first steps, and DFT finished it. No distortion of lower symmetry was looked for, except any that an order of spins or orbitals brings, so the crystal may be unstable against one.", "The values with spin–orbit coupling rest on a further run, with no atom moved. All the others leave it out.", "The hull is built from a list of measured and predicted phases of these elements, in the same method. Most of those were relaxed by a learned potential and then loosely by DFT, which in a few left the potential's cell as it was.", "The states at the Fermi level are averaged over about 0.1 eV.", "A label such as La1 counts that element's sites, in the structure's order.", "Our list of phases has no other structure of this formula, so none was compared."], "values": {"formation_energy_eV_per_atom": -1.564, "energy_above_hull_meV_per_atom": 29, "cohesive_energy_eV_per_atom": 5.36, "band_gap_eV": 0.0, "states_at_fermi_level_per_eV_per_atom": 0.57, "unenhanced_sommerfeld_coefficient_mJ_per_K2_per_mol_of_atoms": 1.34, "density_g_per_cm3": 6.5, "volume_Å3_per_atom": 31.59, "magnetic_order": "none", "formation_energy_with_spin_orbit_eV_per_atom": -1.559, "band_gap_with_spin_orbit_eV": 0.0, "states_at_fermi_level_with_spin_orbit_per_eV_per_atom": 0.57, "dimensions_of_bonding": 3, "is_polar": false, "nearest_neighbours_Å": {"La–C": 2.75, "La–Te": 3.19}, "neighbours": {"La1": "1 C at 2.80 Å, 5 Te (2 at 3.21, 2 at 3.26 and 1 at 3.53 Å) and 4 La (2 at 3.90 and 2 at 3.95 Å) [LaCTe₅ octahedron, angles 82 to 97°]", "La2": "1 C at 2.75 Å, 5 Te at 3.19 to 3.45 Å and 4 La at 3.88 to 3.95 Å [LaCTe₅ octahedron, angles 80 to 99°]", "C": "6 La (4 at 2.75 and 2 at 2.80 Å)", "Te1": "6 La (4 at 3.19 and 2 at 3.53 Å)", "Te2": "6 La (2 at 3.20 and 4 at 3.21 Å)", "Te3": "6 La (2 at 3.20, 2 at 3.26 and 2 at 3.45 Å)"}, "lowest_mixture_of_other_formulas": [{"formula": "LaTe", "space_group": "Fm-3m", "share_of_atoms": 0.667, "formation_energy_eV_per_atom": -1.842, "structure_is_from": "the Materials Project"}, {"formula": "La2C2Te", "space_group": "C2/m", "share_of_atoms": 0.208, "formation_energy_eV_per_atom": -1.01, "structure_is_from": "our own calculations"}, {"formula": "La2Te", "space_group": "I4/mmm", "share_of_atoms": 0.125, "formation_energy_eV_per_atom": -1.236, "structure_is_from": "Alexandria"}], "energy_above_that_mixture_meV_per_atom": 29}, "structure": {"cell": {"a": 7.79, "b": 13.398, "c": 7.705, "beta": 109.47}, "sites": [["La", "4i", 0.213, 0, 0.7701], ["La", "8j", 0.2163, 0.1452, 0.2173], ["C", "2a", 0, 0, 0], ["Te", "2d", 0, 0.5, 0.5], ["Te", "4g", 0, 0.336, 0], ["Te", "4h", 0, 0.1805, 0.5]], "relaxed_in": "r²SCAN+rVV10", "before_relaxation": {"source": "a calculated one from the Alexandria database", "space_group": "C2/m", "cell": {"a": 7.824, "b": 13.435, "c": 7.727, "beta": 109.4}, "sites": [["La", "4i", 0.2117, 0, 0.7706], ["La", "8j", 0.2157, 0.1449, 0.2168], ["C", "2a", 0, 0, 0], ["Te", "2d", 0, 0.5, 0.5], ["Te", "4g", 0, 0.3363, 0], ["Te", "4h", 0, 0.1805, 0.5]]}}, "notes_on_the_results": {"notes": ["Through its 1 C and 5 Te, each La shares edges with 12 La, and corners with 6 La (La–C/Te–La 163 to 180°).", "The formation energy is relative to double hcp La, graphite and trigonal Te.", "No lower state came from starting with parallel spins."], "on_the_method": {"known_error": "On compounds with a large volume per atom in our tests, it missed measured formation enthalpies by 0.06 eV per atom and volumes by 1.7% on average. Its competing phases and elements may have used any of our builds. Put on one zero, their energies agreed within 0.13 meV per atom in nine of ten, but about one magnetic run in fifty ended in another state."}}, "run_times": {"relaxation_and_ground_state": ["The learned potential PET-MAD, first guess at the structure, which DFT may not use (12 atoms): 21 s on 4 vCPUs (AMD EPYC).", "r²SCAN+rVV10 single point (12 atoms, 3×3×3 k-mesh, spin-polarised): 48 s on 4 vCPUs (AMD EPYC).", "r²SCAN+rVV10 single point, 4 runs (12 atoms): from 7 s (100 k-points, light settings) to 25 s (294 k-points) on 16 vCPUs (AMD EPYC), summing to 63 s.", "r²SCAN+rVV10 relaxation (12 atoms, 5×5×5 k-mesh, 4 steps): 13 s on 16 vCPUs (AMD EPYC).", "r²SCAN+rVV10 single point with band energies (12 atoms, 5×5×5 k-mesh, bands at 189 k-points): 24 s on 16 vCPUs (AMD EPYC).", "r²SCAN+rVV10 single point with density of states (12 atoms, 4×4×4 k-mesh, 8×8×8 k-mesh for the density of states): 17 s on 16 vCPUs (AMD EPYC).", "r²SCAN+rVV10+SOC single point with density of states (12 atoms, 4×4×4 k-mesh, 8×8×8 k-mesh for the density of states): 1.8 min on 16 vCPUs (AMD EPYC).", "Together these used 65 vCPU-minutes."]}}